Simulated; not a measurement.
{"material": "amorphous C₈₆Si₁₄ at 2.737 g/cm³", "nominal_atomic_percent": {"C": 86.0, "Si": 14.0}, "how_its_cells_were_made": "Learned potentials (NEPs) cooled 6 melts of about 100 atoms (starting temperature 4300 to 4800 K) at 39 to 660 K/ps, at the stated density. Of several coolings of each, the amorphous one of lowest energy was annealed by the learned potential PET-MAD. The amorphous ones were 4 from NEP89. VASP, in r²SCAN+rVV10 without spin, then relaxed each glass's atoms at 0 K. Springs hindered gas molecules from forming while it was hot. The density is an input. So fast a quench leaves far more dangling bonds than a real film has, and the composition may really crystallise or unmix.", "cell": "Number 3 of 4. One cell's values scatter about the glass's.", "atoms_in_the_cell": {"C": 86, "Si": 14}, "structure": {"method": "A learned potential's quench, last relaxed in r²SCAN+rVV10 by our DFT code.", "cubic_cell_side_angstrom": 9.529, "positions_angstrom": {"C": [[1.77, 7.69, 3.06], [1.96, 1.88, 7.85], [7.77, 0.38, 7.72], [4.17, 3.55, 3.03], [5.94, 1.86, 3.01], [1.4, 1.23, 2.45], [9.07, 9.04, 7.63], [6.83, 2.96, 2.91], [2.23, 0.98, 3.57], [3.57, 8.05, 4.65], [6.17, 8.08, 7.09], [1.75, 8.34, 6.51], [9.51, 4.68, 1.01], [0.07, 8.43, 8.86], [4.94, 5.93, 5.2], [9.14, 2.9, 7.78], [5.34, 7.24, 2.05], [7.19, 8.34, 0.13], [1.81, 0.36, 4.78], [3.49, 1.51, 3.72], [0.01, 1.37, 2.52], [6.4, 5.57, 5.34], [2.33, 7.91, 7.81], [1.95, 4.47, 2.09], [9.09, 1.77, 1.2], [1.82, 1.62, 1.11], [4.52, 3.5, 4.64], [2.77, 9.04, 5.57], [0.78, 2.28, 8.51], [8.24, 4.77, 0.5], [4.43, 7.31, 5.47], [6.38, 4.1, 2.18], [4.66, 4.62, 0.76], [0.58, 4.78, 2.27], [5.95, 1.79, 5.68], [8.49, 5.14, 4.28], [8.81, 1.74, 3.7], [7.85, 1.64, 0.71], [4.99, 4.25, 2.07], [3.37, 7.65, 0.82], [7.45, 6.86, 3.23], [2.73, 5.07, 4.3], [6.78, 4.12, 5.44], [9.03, 1.31, 5.09], [4.69, 1.23, 5.72], [6.61, 9.05, 8.29], [0.77, 5.31, 8.36], [3.77, 7.75, 7.97], [5.84, 3.16, 5.25], [3.07, 1.33, 8.59], [1.05, 4.76, 0.04], [4.25, 1.42, 1.22], [6.46, 0.55, 3.21], [4.08, 0.08, 6.5], [2.27, 4.48, 0.7], [5.29, 0.8, 0.54], [0.59, 9.27, 6.63], [3.96, 7.61, 2.09], [2.0, 7.89, 0.67], [4.04, 4.91, 4.95], [8.03, 2.87, 3.67], [4.67, 8.1, 6.78], [5.91, 5.04, 0.12], [4.25, 7.51, 9.22], [7.42, 5.98, 4.33], [4.41, 2.0, 2.67], [6.94, 8.45, 5.78], [9.27, 7.58, 1.58], [0.71, 1.99, 0.36], [1.16, 7.75, 1.79], [8.2, 3.83, 4.88], [6.18, 7.46, 3.05], [4.15, 0.68, 7.94], [3.47, 4.52, 0.03], [1.45, 8.12, 8.95], [5.31, 0.4, 8.72], [6.98, 4.67, 1.03], [8.68, 6.8, 2.63], [2.84, 4.29, 3.16], [3.16, 7.82, 3.24], [3.71, 2.2, 5.06], [9.47, 5.63, 3.31], [0.99, 7.03, 5.95], [0.59, 0.44, 5.43], [8.7, 8.08, 0.36], [3.06, 1.49, 0.49]], "Si": [[1.94, 6.03, 7.24], [5.9, 8.73, 4.26], [3.64, 4.46, 7.61], [1.37, 6.41, 4.28], [6.03, 4.13, 7.96], [6.91, 6.23, 7.07], [2.34, 2.81, 6.29], [8.59, 4.74, 8.19], [9.49, 2.93, 5.96], [8.7, 7.56, 6.33], [7.44, 0.73, 5.92], [5.89, 6.95, 0.33], [7.61, 2.09, 8.47], [6.8, 0.29, 1.39]]}}, "density": {"method": "It's an input.", "g_per_cm3": 2.74}, "pressure": {"method": "The static pressure at that density, in r²SCAN+rVV10 by our DFT code.", "known_error": "It was within 1.5 GPa of VASP's in 19 films. It depends on the quench, and isn't a prediction of a deposited film's stress.", "gpa": 5.4}, "thermal_conductivity": {"method": "Calculated by the harmonic theory of Allen and Feldman, in r²SCAN+rVV10 without spin, by our plane-wave PAW DFT code. That relaxed the cell's atoms again at its volume, to 0.003 eV/Å, and found its force constants by perturbation theory, at 500 eV and the k-point (¼, ¼, ¼). They were interpolated to 4×4×4 wavevectors. The long-ranged forces of the Born charges are left out in this cell, where the filled and empty levels at that k-point, which may be a defect's, lie within 0.5 eV, and the levels there are smeared by 0.05 eV. A mode's diffusivity sums its couplings to the others by the heat flux, and we gave that sum's delta function a Gaussian's standard deviation of 2.4 meV, which is four spacings of the lower half of the modes. The modes have Bose–Einstein statistics, and the structure is frozen at every temperature. Anharmonicity, the long free paths of sound waves, any electrons' heat and a film's interfaces are left out.", "known_error": "It failed its check, and can read far too low. For 17 films of silicon nitride, silicon and carbon at room temperature, it gave a median 0.7 of the measured value, and 0.4 to 1.0 for eight in ten. It told them apart no better than one constant does. Hydrogenated silicon came out at a third of the measured value, and a bulk diamond-like carbon at under a tenth. Three carbon films read 0.8 to 1.5 at room temperature, and 0.4 to 0.9 at 100 K.", "cautions": ["Some of these results are doubtful; see the notes after them."], "at_300_k_w_per_m_k": 1.48, "along_x_y_and_z_at_300_k_w_per_m_k": [1.94, 0.9, 1.6], "by_temperature_w_per_m_k": {"100 K": 0.443, "150 K": 0.765, "200 K": 1.05, "250 K": 1.29, "300 K": 1.48, "400 K": 1.76, "500 K": 1.93, "600 K": 2.05}, "notes_on_the_results": {"cautions": ["In this cell, halving or doubling the Gaussian changes the value at 100 K by 20%."]}}, "notes_on_the_results": {"remarks": ["2 of the 6 melts ended with crystallites or stacked layers, and are left out."]}, "run_times": ["r²SCAN+rVV10 relaxation, perturbation theory and Allen–Feldman sums in our DFT code (100 atoms): 338 s on 16 vCPUs (AMD EPYC)."]}